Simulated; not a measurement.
{"formula": "Ni2Ir", "space_group": "Immm", "property": "orbital make-up of the electronic states", "method": {"name": "r²SCAN, with Löwdin's projections of the states", "program": "our DFT code", "known_error": "In our tests on 61 crystals, our DFT code and VASP agreed within 0.05 eV on a centre and 1 point on a share nine times in ten, but another choice of orbitals often changes a share by 10 to 60% of itself, and typically moves a centre by 0.1 eV, or by 0.3 for an early metal's d and 0.7 for a metal's p."}, "notes": ["Our DFT code projects the states on free atoms' orbitals, made orthogonal by Löwdin's method, and our own script averages over energy, so counts and shares are approximate.", "A shell's centre is the mean energy of the middle 80% of its filled states, over all its element's atoms, and its marks are the means around their 10% and 90% points. Its count includes its share of the bonds, so a formally empty shell has one too.", "Energies are from the Fermi level, and states are counted down to −12 eV. A shell may have gaps between its marks, so its centre is a mean and needn't be a level. Weight in a distant band can pull a mark far out, and the centre too.", "Densities of states are of both spins, and are converged to about 5%, except beside narrow peaks and in dips. Those at the Fermi level are averaged over about 0.1 eV, so beside a steep edge they take in its tail.", "The rest of the states lies in shells that aren't named, such as most elements' outer s, or in no orbital, as between the atoms. Most metals' empty p shells aren't projected on, so their neighbours' counts and shares take in part of that weight.", "These states are calculated without spin–orbit coupling, which would split Ir 5d.", "The remaining notes are on the crystal's structure and ground state.", "The magnetic orders were compared without spin–orbit coupling, which is strong on Ir, and can change which is lowest.", "r²SCAN can give a metal moments that are too large, or that the real one lacks, and can choose the wrong order."], "values": {"filled_shells": {"Ni 3d": {"electrons_per_atom": 8.7, "centre_eV": -2.28, "lower_mark_eV": -4.5, "upper_mark_eV": -0.7}, "Ir 5d": {"electrons_per_atom": 8.0, "centre_eV": -3.57, "lower_mark_eV": -5.9, "upper_mark_eV": -0.6}}, "states_at_the_fermi_level_per_eV_per_atom": 0.84, "mean_states_per_eV_per_atom_in_ranges_from_the_fermi_level": {"−1.5 to 0 eV": 1.55, "−0.3 to 0 eV": 0.98, "0 to 0.3 eV": 0.7, "0 to 1.5 eV": 0.78}, "shares_at_the_fermi_level_percent": {"Ni 3d": 60, "Ir 5d": 33, "the rest": 7}, "states_at_the_fermi_level_per_eV_per_atom_of_its_element": {"Ni 3d": 0.75, "Ir 5d": 0.84}}, "structure": {"cell": {"a": 2.605, "b": 3.62, "c": 7.633}, "sites": [["Ni", "4i", 0, 0, 0.3331], ["Ir", "2a", 0, 0, 0]], "relaxed_in": "r²SCAN", "starting_structure": "a calculated one from the Alexandria database"}, "ground_state": {"method": "r²SCAN", "program": "our DFT code", "energy_above_hull_meV_per_atom": 33, "magnetic_order": "ferromagnetic"}, "notes_on_the_results": {"notes": ["Within 1.5 eV of the Fermi level the density of states, per eV and atom and averaged over about 0.1 eV, is highest (1.99) at the lower end of that range. Within 1.5 eV of the Fermi level it is lowest (0.34) at the upper end of that range."]}, "run_times": {"this_property": ["Our DFT code, r²SCAN single point with density of states (3 atoms, 14×14×14 k-mesh, 26×26×26 k-mesh for the density of states, spin-polarised): 62 s on 16 vCPUs (AMD EPYC)."]}}